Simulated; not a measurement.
{"formula": "ZnCO3", "space_group": "R-3c", "property": "an error bar on a formation energy", "method": {"name": "BEEF-vdW's ensemble, starting from the crystal as relaxed in r²SCAN", "program": "VASP 6.6.1", "settings": {"compare": "elements"}, "run_in": "BEEF-vdW", "as_run": ["Energies in BEEF-vdW, by VASP. Each spread is one standard deviation over its ensemble of functionals, with the structures and densities held.", "The crystal was relaxed again in BEEF-vdW, and its volume grew by 6.2%."], "by_quantity": ["formation energy: BEEF-vdW, with its ensemble's spread"], "in_general": "The crystal, its elements and competing phases are relaxed in BEEF-vdW, which has an ensemble of variants (Wellendorff et al., 2012). All variants are GGAs with the same dispersion, so their spread misses shared errors. Of our 124 nonmagnetic compounds, 65% had a measured enthalpy within one spread. BEEF-vdW's formation enthalpies averaged 0.18 eV per atom too shallow for insulators, 0.12 for carbides, nitrides and borides, and about right for intermetallics. VASP gives the energies, their parts, forces and stresses, and ASE makes the ensemble's members from the parts. Our own scripts step the structures to their minima, take differences between phases, and work out the members' spread and shares."}, "notes": ["Energies in BEEF-vdW, by VASP. Each spread is one standard deviation over its ensemble of functionals, with the structures and densities held.", "It wasn't set against any competing phase."], "structure": {"cell": {"a": 4.651, "c": 14.962}, "sites": [["Zn", "6b", 0, 0, 0], ["C", "6a", 0, 0, 0.25], ["O", "18e", 0.2763, 0, 0.25]], "relaxed_in": "r²SCAN", "starting_structure": "a measured one from the Crystallography Open Database"}, "values": {"formation_energy_in_BEEF-vdW_in_eV_per_atom": -1.408, "spread_of_the_formation_energy_over_BEEF-vdW's_ensemble_in_eV_per_atom": 0.153}, "notes_on_the_results": {"notes": ["The crystal was relaxed again in BEEF-vdW, and its volume grew by 6.2%.", "Formation energy: −1.408 eV per atom, with a spread of 0.153, from hcp Zn (space group P6_3/mmc), graphite (space group P6_3/mmc) and O₂ molecules."], "on_the_method": {"uncertainty_of_the_calculation": {"formation energy": "0.15 eV per atom"}}}, "run_times": {"this_calculation": ["VASP, BEEF-vdW single point, 2 runs (10 atoms): 15 s (4×4×4 k-mesh, light settings) and 36 s (200 k-points) on 16 vCPUs (Intel Xeon).", "The learned potential PET-OMat, finite-difference Hessian to precondition DFT's relaxation (10 atoms): 11 s on 4 vCPUs (AMD EPYC).", "VASP, BEEF-vdW relaxation (10 atoms, 4×4×4 k-mesh, 4 steps): 73 s on 16 vCPUs (Intel Xeon).", "VASP, BEEF-vdW single point with its error ensemble, 4 runs: from 29 s (2 atoms, 4,400 k-points) to 4.4 min (2 atoms, 1 k-point, spin-polarised) on 16 vCPUs, summing to 6.1 min.", "Together these used 2.2 vCPU-hours."]}}